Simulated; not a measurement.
{"formula": "URu2Si2", "space_group": "I4/mmm", "property": "relaxed structure and ground state", "method": {"name": "B3LYP", "program": "dft", "in_general": "The crystal is relaxed with density functional theory in a plane-wave PAW code, using B3LYP, a hybrid functional that was fitted to molecules, with a fifth of exact exchange, with spin. DFT starts from a learned potential's guess (PET-MAD or PET-OMat) where that lies near the starting structure, and from the starting structure too where the guess goes far. A few collinear magnetic orders are tried wherever a moment survives, and the relaxation keeps the starting symmetry unless such an order lowers it. All this is at 0 K, for perfectly ordered crystals, without zero-point energy, spin–orbit coupling, a Hubbard U or long-range dispersion forces. Here r²SCAN relaxes each crystal first and searches its magnetic orders. B3LYP then relaxes it again on a coarser k-mesh, and its energy is corrected to the usual mesh by the change that r²SCAN shows between the two. In HSE06, where we tested it, that leaves an error of about 2 meV per atom in an insulator, and up to 20 in a metal. Where both functionals give a crystal no moments and a gap of over 0.15 eV, and r²SCAN shows that the coarser mesh displaces its structure, that is corrected in the same way.", "caveats": ["Elemental U has several states of the f electrons in B3LYP, and we haven't checked that the lowest is found. So a formation energy is less sure than usual.", "The moments on uranium are the spins alone, without the orbital moment, which opposes the spin and is usually as large or larger. The real moments on uranium, and their order, may be quite different, and in many such metals they vanish."]}, "notes": ["The moments on uranium are the spins alone, without the orbital moment, which opposes the spin and is usually as large or larger. The real moments on uranium, and their order, may be quite different, and in many such metals they vanish.", "Uranium has no stable isotope, so this crystal is radioactive.", "B3LYP began from r²SCAN's result, and ran on a coarser k-mesh. Its energy is corrected to the usual mesh by the change that r²SCAN shows between the two, which in a metal leaves it uncertain by 5 to 20 meV per atom.", "Elemental U has several states of the f electrons in B3LYP, and we haven't checked that the lowest is found. So a formation energy is less sure than usual."], "values": {"volume_Å3_per_atom": 17.19, "density_g_per_cm3": 9.59, "formation_energy_eV_per_atom": -1.003, "band_gap_eV": 0.0, "magnetic_order": "ferromagnetic", "net_spin_moment_μB_per_formula_unit": 2.68, "largest_atomic_spin_moment_μB": 2.44}, "structure": {"cell": {"a": 4.221, "c": 9.653}, "sites": [["U", "2a", 0, 0, 0], ["Ru", "4d", 0, 0.5, 0.25], ["Si", "4e", 0, 0, 0.3659]], "relaxed_in": "B3LYP", "starting_structure": "a measured one from the Crystallography Open Database", "before_relaxation": {"space_group": "I4/mmm", "cell": {"a": 4.13, "c": 9.6}, "sites": [["U", "2a", 0, 0, 0], ["Ru", "4d", 0, 0.5, 0.25], ["Si", "4e", 0, 0, 0.371]]}}, "measured": ["Measured at an unlisted temperature: a = 4.130 Å and c = 9.600 Å (Burlet et al., Journal of Magnetism and Magnetic Materials 108, 202, 1992; COD 1539916). The relaxed volume is 5.0% larger. In the measured cell, the relaxed fractional coordinates put every atom within 0.05 Å of its measured place."], "notes_on_the_results": {"notes": ["Relaxed URu₂Si₂: space group I4/mmm, 5 atoms in the primitive cell, 17.19 Å³ per atom, 9.59 g/cm³", "Neighbours: U has 8 Ru at 3.21 Å and 8 Si at 3.25 Å [2 more Si at 3.53 Å]. Ru has 4 Si at 2.39 Å, 4 Ru at 2.98 Å and 4 U at 3.21 Å. Si has 4 Ru at 2.39 Å, 1 Si at 2.59 Å and 4 U at 3.25 Å [1 more U at 3.53 Å].", "Formation energy: −1.003 eV per atom, from α-U (space group Cmcm), hcp Ru (space group P6_3/mmc) and Si (space group Fd-3m).", "Magnetism: undecided, since B3LYP can't rank its best parallel and opposed orders. The results here are for the one that is ferromagnetic, with a net moment of 2.68 μB per formula unit (μ₀M = 0.364 T). The moments within atomic spheres, whose radii are about 0.4 of each atom's shortest bond and so grow with it, are U 2.44, Ru −0.07 μB. r²SCAN searched the magnetic orders from seven collinear starts, and its best with opposed spins was then relaxed in B3LYP too. In B3LYP that lies 26 meV per U above parallel spins, give or take 100 on these k-meshes, which is too little to rank them. In r²SCAN itself, the best order with opposed spins lies 0.3 meV per U above parallel spins.", "r²SCAN had relaxed the crystal to 16.57 Å³ per atom.", "Band gap (B3LYP): none, so it is a metal."]}, "run_times": {"this_calculation": ["r²SCAN single point, 13 runs: from 7 s (5 atoms, 400 k-points, light settings) to 62 s (20 atoms, 64 k-points, spin-polarised) on 4 vCPUs, summing to 5.3 min.", "r²SCAN single point, 6 runs (spin-polarised): from 15 s (10 atoms, 256 k-points, light settings) to 45 s (20 atoms, 288 k-points) on 16 vCPUs, summing to 2.9 min.", "r²SCAN relaxation (5 atoms, 512 k-points, spin-polarised, 6 steps): 57 s on 4 vCPUs (AMD EPYC).", "r²SCAN relaxation, 2 runs (spin-polarised, 4 steps): 72 s (10 atoms, 240 k-points) and 85 s (20 atoms, 120 k-points) on 16 vCPUs (AMD EPYC).", "B3LYP single point, 2 runs (5 atoms, 256 k-points, spin-polarised): 1.9 to 2.2 min each on 16 vCPUs (AMD EPYC).", "B3LYP single point, 2 runs (20 atoms, 64 k-points, spin-polarised): 11 to 19 min each on 32 vCPUs.", "PBEsol+U single point, 4 runs (spin-polarised): from 4 s (5 atoms, 32 k-points) to 21 s (20 atoms, 12 k-points) on 4 vCPUs (AMD EPYC), summing to 46 s.", "PBEsol+U search for the lowest filling of the orbitals, 2 runs (spin-polarised, light settings): 9 s (5 atoms, 32 k-points) and 24 s (20 atoms, 12 k-points) on 4 vCPUs (AMD EPYC).", "B3LYP relaxation (5 atoms, 256 k-points, spin-polarised, 6 steps): 7.0 min on 16 vCPUs (Intel Xeon).", "B3LYP relaxation (20 atoms, 64 k-points, spin-polarised, 6 steps): 39 min on 32 vCPUs (Intel Xeon).", "Together these used 42 vCPU-hours."]}}